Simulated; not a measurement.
{"step": "Al(N(CH3)2)F* → Al(N(CH3)2)* + F*", "face": "D0₂₃-ZrAl₃(110)", "about": "Part of a network of reactions for the thermal atomic layer deposition of ZrAl3 on itself. The slab was cut from the crystal at rev-vdW-DF2's lattice (a = 4.007, c = 17.296 Å), and is 8.6 Å thick, with its lowest 57% of atoms held and Al outermost. In rev-vdW-DF2 it had the lowest surface energy of 26 endings of 5 low-index faces that aren't polar, each in its smallest cell, at chemical potentials midway between those of the film's equilibria with its two neighbouring solids. In rev-vdW-DF2's tests of this slab with Cl, CO and an adatom, a finer k-mesh than the energies' moved an energy of adsorption by up to 0.03 eV (1.9%), a wider cell (where the site was the same) by 0.01 eV (0.7%), and more held layers by 0.05 eV (3.6%), where the percentages are of those energies' mean size. The film is taken to be this form of the crystal, though it may grow in another, or be amorphous.", "method": "Plane-wave PAW DFT in our DFT code. rev-vdW-DF2 made the structures and vibrations, from starts that learned potentials proposed, and r²SCAN+rVV10, optB88-vdW and RPBE are single points on those structures. optB88-vdW is close kin to rev-vdW-DF2, so their agreement shows little, and RPBE has no dispersion, so it binds large fragments too weakly. A star marks what is adsorbed. Each fragment is alone in its cell on a clean face, where a film that grows is crowded and rough. Energies are electronic, with no zero-point energy unless they say so. The slab is Al66Zr18, with its lowest 48 atoms held, in a cell of 1.47 nm² by 25 Å, with a dipole correction. Its k-mesh is 2×2 shifted for structures and 3×3 shifted for energies, which are extrapolated from a Gaussian smearing of 0.2 eV. Each energy had a search for lower electronic states. rev-vdW-DF2's also tested for a magnet, and the other methods have spin only where it found one. Wavenumbers are with the slab held still, so by the reduced mass the stretch of a bond to one of its atoms is too low, by up to about half where that atom is much the lighter. Reactants and products are each at their lowest found, and apart, from runs that aren't among those timed here. Atoms count as bonded within 1.22 times the sum of their covalent radii plus 0.1 Å, and hollows of different stacking aren't told apart.", "search": "The learned potential PET-MAD began 18 scans and 40 guesses with the bonds half made, and refined the lowest, which it also tried at 24 other places. Another learned potential climbed from 32 copies of the lowest tops. DFT tried 4 of the lowest paths, and a lower one may exist. Moves between sites and conformers are taken to be faster than the step. One calculator jumped between all these structures, which is the likely cause of any warning on its trajectory's energy.", "known_errors": ["Against 15 barriers of small molecules on Ru, Rh, Ir and NiAl, derived from measurements (three are those of functionals that match molecular beams, one of them RPBE), the mean absolute error was 0.41 eV (46% of the mean size) in rev-vdW-DF2, 0.50 (55%) in r²SCAN+rVV10, 0.35 (39%) in optB88-vdW and 0.16 (18%) in RPBE. On average rev-vdW-DF2 put the 7 from the gas 0.56 eV (77%) too low, the 5 splittings on the surface 0.29 eV (31%) too low and the 3 recombinations 0.28 eV (22%) too high. In rev-vdW-DF2, 29 differences between them of over 0.2 eV (0.87 on average) were 58% off, and 86% had the right sign. So rev-vdW-DF2 missed our pass mark (0.2 eV and 25%, with differences under 50% off and 85% right in sign). RPBE met it. Trends between faces are barely tested. No measured case had a halogen, a precursor or a large ligand, or was on Mo or a silicide.", "In all 26 whole reactions that were checked against tabulated enthalpies (of metal halides, carbonyls and RuO₄), all four methods put the way from the gaseous precursor to the film too far uphill, by a mean 1.6 to 1.9 eV a molecule (47% to 57% of the mean size). Their spread doesn't show this error, and how it's shared among the steps is unknown.", "A random 162 steps were searched again on PET-MAD alone, about three times as hard and from another seed. In rev-vdW-DF2 its top was over 0.1 eV lower (about 14% of a typical barrier) in 24, and that much higher in 11. Only 10 of the lower ones were converged saddles that lead to the products, and those were at most 0.5 eV lower.", "As a test of the program alone, VASP made r²SCAN+rVV10 single points on the same structures for 1099 steps of smaller fragments without spin. Its barriers differed from our DFT code's by a mean 0.004 eV (0.6% of their mean size), and by at most 0.03."], "outcome": "The top is a saddle that was converged on DFT's forces, with a negative curvature along its mode. DFT relaxations from its two sides gave the structures before and after it. Those could stop at 0.05 eV/Å, so either may be a shelf and no true minimum.", "top_above_the_reactants_eV": {"rev-vdW-DF2": 0.71, "r²SCAN+rVV10": 0.81, "optB88-vdW": 0.71, "RPBE": 0.71, "range": "0.10 eV, 14% of their mean size (0.10 eV without RPBE)"}, "reaction_energy_eV": {"rev-vdW-DF2": 0.47, "r²SCAN+rVV10": 0.44, "optB88-vdW": 0.5, "RPBE": 0.5, "range": "0.06 eV, 13% of their mean size (0.06 eV without RPBE)", "signs": "agree"}, "rates": {"about": "By transition-state theory, at kT/h over the highest in free energy of the top and the two sides, with no tunnelling, diffusion or count of equivalent paths. Where two fragments meet, a constant is per site, and is to be multiplied by both coverages. The adsorbate's atoms vibrate harmonically on a rigid slab, with imaginary modes and those under 50 cm⁻¹ raised to that, which understates the entropy of what is loosely bound.", "°C": [200, 300, 400], "forward": {"rev-vdW-DF2_zero_point_change_to_the_top_eV": -0.03, "rev-vdW-DF2_prefactor_over_the_top_at_300_°C_per_s": "3.0e+12", "log10_rate_constant_per_s": {"rev-vdW-DF2": [5.1, 6.4, 7.4], "r²SCAN+rVV10": [4.1, 5.6, 6.6], "optB88-vdW": [5.1, 6.4, 7.3], "RPBE": [5.2, 6.5, 7.4], "range": [1.1, 0.9, 0.8], "range_without_RPBE": [1.0, 0.8, 0.8]}}, "backward": {"rev-vdW-DF2_zero_point_change_to_the_top_eV": -0.01, "rev-vdW-DF2_prefactor_over_the_top_at_300_°C_per_s": "9.1e+12", "log10_rate_constant_per_s": {"rev-vdW-DF2": [10.4, 10.9, 11.2], "r²SCAN+rVV10": [9.2, 9.8, 10.3], "optB88-vdW": [10.7, 11.2, 11.4], "RPBE": [10.8, 11.2, 11.4], "range": [1.6, 1.4, 1.1], "range_without_RPBE": [1.5, 1.4, 1.1]}}}, "in_rev-vdW-DF2": {"apart": {"Al(N(CH3)2)F*": "Al to 4 Al and 1 Zr; N to 1 Al", "Al(N(CH3)2)*": "Al to 5 Al; N to 1 Al", "F*": "F to 2 Al"}, "along_the_path": {"before": {"eV_against_the_top_on_the_structures_mesh": -0.75, "parting_Al1–F11_Å": 1.69, "bonded": "Al to 4 Al and 1 Zr; N to 1 Al"}, "top": {"eV_against_the_top_on_the_structures_mesh": 0.0, "parting_Al1–F11_Å": 2.84, "bonded": "Al to 3 Al and 1 Zr; N to 1 Al; F to 1 Al"}, "after": {"eV_against_the_top_on_the_structures_mesh": -0.01, "parting_Al1–F11_Å": 3.2, "bonded": "Al to 4 Al and 1 Zr; N to 1 Al; F to 1 Al"}}, "at_the_top": {"bonds_to_the_slab_Å": {"Al1–Al(s)": [2.65, 2.68, 3.07], "Al1–Zr(s)": [2.68], "N6–Al(s)": [2.12], "F11–Al(s)": [1.73]}, "own_bonds_Å": {"Al1–N6": 1.93, "C2–N6": 1.48, "N6–C7": 1.48}, "bader_charge_e": -1.31, "bader_charges_e": {"Al1": 0.5, "C2": 0.3, "N6": -1.51, "C7": 0.28, "F11": -0.92}, "work_function_eV": {"clean": 4.21, "with_it": 3.93}, "d_band_centre_of_the_bonded_atoms_when_clean_eV": 1.24, "largest_move_of_a_slab_atom_Å": 0.22, "wavenumbers_cm-1": "46i 81 89 107 110 171 185 216 230 247 261 335 392 501 529 887 1019 1074 1095 1132 1208 1384 1410 1417 1435 1438 1454 2899 2901 2958 2967 2970 2988", "structure_Å": "Al1 0.00 0.00 1.07; C2 1.67 -1.80 2.70; H3 2.71 -2.17 2.81; H4 1.08 -2.59 2.22; H5 1.26 -1.62 3.71; N6 1.65 -0.56 1.89; C7 2.43 0.49 2.58; H8 2.04 0.67 3.60; H9 2.39 1.43 2.02; H10 3.49 0.18 2.67; F11 -2.71 -0.21 1.88; Zr(s) -0.50 -0.39 -1.53; Al(s) -1.03 2.25 0.12; Al(s) -2.94 0.12 0.20; Al(s) 2.22 -0.92 -0.12"}}, "run_times": ["a search for a fragment's poses with the learned potential PET-MAD (95 atoms): 641 s on 16 vCPUs (Intel Xeon).", "a search for a step's saddles with the learned potential PET-MAD (95 atoms): 950 s on 16 vCPUs (Intel Xeon).", "rev-vdW-DF2 search for a saddle and its ends in our DFT code, with the learned potential PET-MAD choosing the steps, 2 runs (95 atoms): 391 to 1,090 s each on 16 vCPUs (AMD EPYC, Intel Xeon).", "rev-vdW-DF2 relaxation of a slab in our DFT code (84 atoms): 34 s on 16 vCPUs (Intel Xeon).", "rev-vdW-DF2 single point on a slab in our DFT code, with a search for lower electronic states, 3 runs (84 to 95 atoms): 63 to 272 s each on 16 vCPUs (AMD EPYC, Intel Xeon).", "r²SCAN+rVV10 single point on a slab in our DFT code, with a search for lower electronic states, 2 runs (84 to 95 atoms): 99 to 107 s each on 16 vCPUs (AMD EPYC).", "optB88-vdW single point on a slab in our DFT code, with a search for lower electronic states, 2 runs (84 to 95 atoms): 56 to 63 s each on 16 vCPUs (AMD EPYC, Intel Xeon).", "RPBE single point on a slab in our DFT code, with a search for lower electronic states, 2 runs (84 to 95 atoms): 31 to 75 s each on 16 vCPUs (AMD EPYC, Intel Xeon).", "searches for saddles and their ends with a learned potential, and not DFT (95 atoms): 26 s on one shared H100.", "rev-vdW-DF2 force constants of an adsorbate by finite differences in our DFT code, 2 runs (95 atoms): 410 to 863 s each on 16 vCPUs (AMD EPYC, Intel Xeon)."]}